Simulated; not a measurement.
{"formula": "PbReO4Cl", "space_group": "Pmn2_1", "property": "Seebeck coefficient against doping and temperature", "of": {"carriers": "holes"}, "method": {"name": "Boltzmann equation at a constant relaxation time, on r²SCAN's bands with spin–orbit coupling", "program": "The DFT code and BoltzTraP2 26.3.1", "known_error": "In our only tests with gaps over 1 eV in r²SCAN, on three oxides and TiCoSb, whose gaps reach 2.2 eV, it fell short of all 14 measured coefficients, typically by a third. Our checks add no k-points between the lines that a note describes, so a value can occasionally be off by several times what they show, above all where many bands cross near an edge, as in a supercell."}, "notes": ["Each mass is that of one parabolic band with as many holes and the same conductivity or Seebeck coefficient.", "The values without an axis are for grains of all orientations side by side.", "While one sign of carrier conducts, the coefficient depends on how the relaxation time changes with energy, and not on its length. The second set of values has scattering in proportion to the density of states, which in doped crystals missed measurements by more, nearly always falling short, and sometimes had the wrong sign.", "Doping only moves the Fermi level in the static crystal's bands, which is crude at 10²¹ per cm³. Phonon drag and polarons are left out, and whether the crystal can be so doped or so heated isn't calculated.", "The remaining notes are on the crystal's structure and ground state.", "The gap in r²SCAN is typically 20 to 30% too narrow, by our tests.", "With spin–orbit coupling a gap in r²SCAN is usually too narrow, so it needn't be nearer the real one than the gap without."], "caution": "Some of these results are doubtful; see the notes after them.", "structure": {"cell": {"a": 5.718, "b": 9.446, "c": 4.516}, "sites": [["Pb", "2a", 0, 0.1774, 0], ["Re", "2a", 0, 0.6301, 0.0079], ["O", "2a", 0, 0.4559, 0.8926], ["O", "2a", 0, 0.6291, 0.3868], ["O", "4b", 0.2483, 0.2807, 0.3981], ["Cl", "2a", 0, 0.9632, 0.4337]], "relaxed_in": "r²SCAN", "starting_structure": "a measured one from the Crystallography Open Database"}, "values": {"net_doping_per_cm3": [1e+18, 1e+19, 1e+20, 1e+21], "seebeck_coefficient_microvolt_per_K": {"300 K": [664, 466, 271, 100], "600 K": [746, 547, 350, 160], "900 K": [793, 595, 397, 203]}, "seebeck_coefficient_with_scattering_by_density_of_states_microvolt_per_K": {"300 K": [609, 411, 217, 46], "600 K": [691, 493, 296, 106], "900 K": [745, 547, 349, 157]}, "seebeck_coefficient_by_axis_microvolt_per_K": {"a": {"300 K": [688, 490, 295, 126], "600 K": [774, 576, 378, 187], "900 K": [825, 627, 429, 235]}, "b": {"300 K": [656, 458, 263, 84], "600 K": [722, 523, 325, 127], "900 K": [753, 554, 356, 155]}, "c": {"300 K": [664, 466, 273, 124], "600 K": [796, 598, 402, 224], "900 K": [855, 657, 459, 266]}}, "conductivity_over_relaxation_time_1e18_per_ohm_m_s": {"300 K": [0.0084, 0.083, 0.82, 6.7], "600 K": [0.0057, 0.057, 0.56, 4.7], "900 K": [0.004, 0.04, 0.4, 3.5]}, "conductivity_over_relaxation_time_by_axis_1e18_per_ohm_m_s": {"a": {"300 K": [0.0056, 0.056, 0.56, 5.5], "600 K": [0.0047, 0.047, 0.47, 4.4], "900 K": [0.0038, 0.038, 0.38, 3.6]}, "b": {"300 K": [0.017, 0.17, 1.6, 13], "600 K": [0.01, 0.1, 0.99, 7.8], "900 K": [0.0062, 0.061, 0.6, 5.0]}, "c": {"300 K": [0.0027, 0.027, 0.26, 2.1], "600 K": [0.0022, 0.022, 0.22, 2.1], "900 K": [0.002, 0.02, 0.2, 2.0]}}, "fermi_level_below_the_valence_band_top_eV": {"300 K": [-0.14, -0.08, -0.02, 0.07], "600 K": [-0.34, -0.22, -0.1, 0.04], "900 K": [-0.57, -0.39, -0.21, -0.02]}, "conductivity_mass_in_electron_masses": {"300 K": [3.4, 3.4, 3.4, 4.2], "600 K": [5.0, 5.0, 5.1, 5.9], "900 K": [7.0, 7.0, 7.1, 8.0]}, "seebeck_mass_in_electron_masses": {"300 K": [3.8, 3.8, 3.8, 3.6], "600 K": [3.5, 3.5, 3.5, 3.3], "900 K": [3.4, 3.4, 3.4, 3.3]}, "highest_power_factor_over_relaxation_time_1e10_W_per_m_K2_s": {"300 K": 8.1, "600 K": 12, "900 K": 15}, "doping_at_that_power_factor_per_cm3": {"300 K": 4e+20, "600 K": 7e+20, "900 K": 1e+21}, "seebeck_coefficient_at_that_power_factor_microvolt_per_K": {"300 K": 160, "600 K": 184, "900 K": 203}, "gap_of_these_bands_eV": 3.48}, "ground_state": {"method": "r²SCAN", "program": "dft", "energy_above_hull_meV_per_atom": 0, "magnetic_order": "none"}, "notes_on_the_results": {"notes": ["The bands have a gap of 3.48 eV, against a gap of 3.78 eV without spin–orbit coupling.", "Within 0.3 eV of their top, the valence bands have maxima at Γ (one valley) and at the zone-boundary point k = (0, 0, 0.5) (one valley, in one spin–orbit branch, 0.15 eV lower). Here k is in the reciprocal axes of the conventional cell. Valleys with a barrier of under 15 meV between them count as one. Where the coupling parts the spins, a valley that is named for a point may lie beside it. Where two bands cross, the interpolation can make the crossing look like a valley.", "The sums count the calculated bands' states within 1.2 eV of the band edges, with BoltzTraP2's limit on the Fermi function's argument (fd._FD_XMAX) set to 60. For the second set, our script finds the mean squared velocity at each energy in bins of 0.005 meV, on up to eight randomly shifted k-meshes.", "BoltzTraP2 interpolated the bands from 499 k-points that symmetry leaves distinct, and misses further points near the edges by about 1 meV. The crystal's lattice planes lie up to 9.4 Å apart, so each k-point near a band edge was put on a line of 12 across the zone, at right angles to those planes. As a check, the sums were repeated with lines of half as many, and with a Fourier series that is smoother from one line to the next, each time with other random shifts. That changes the given tables of Seebeck coefficients and conductivities by 1% or less, with a coefficient's size taken as at least 86 μV/K and at most 500.", "The highest power factor is sought among the dopings of 10¹⁷ to 10²¹ per cm³ that give the coefficient the carriers' own sign, and leave the Fermi level within 0.5 eV of the gap. At 900 K it is still rising at one of those limits."]}, "run_times": {"this_property": ["r²SCAN+SOC single point with band energies, 3 runs (14 atoms, 40 k-points): from 16 s (bands at 15 k-points) to 52 s (bands at 182 k-points) on 16 vCPUs (AMD EPYC), summing to 87 s.", "r²SCAN+SOC single point with band energies, 2 runs (14 atoms, 40 k-points, bands at 156 k-points): 2.1 to 2.3 min each on 16 vCPUs (Intel Xeon).", "BoltzTraP2, band interpolation and Boltzmann transport, 3 runs (14 atoms, 32 bands): from 46 s to 56 s (both of those: 499 irreducible k-points) on 4 vCPUs (AMD EPYC), summing to 2.5 min.", "BoltzTraP2, band interpolation and search for valleys (14 atoms, 32 bands, 193 irreducible k-points): 3 s on 4 vCPUs (AMD EPYC).", "Together these used 1.8 vCPU-hours."]}}